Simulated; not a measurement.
{"formula": "MnGa2I2Br6", "space_group": "C2/m", "property": "effective masses", "method": {"name": "r²SCAN+U+rVV10 without spin–orbit coupling or phonons, as the bare bands' conductivity masses, averaged over each edge's carriers at 300 K", "program": "The DFT code and BoltzTraP2 26.3.1"}, "notes": ["A carrier's mass is the harmonic mean over directions.", "The distance to the next band is the least at one k-point, among the states within 0.1 eV of the edge.", "Spin–orbit coupling on its heavy atoms can change the masses markedly.", "The moments are held in their order, which a real crystal may have lost at 300 K. Another order, even of nearly the same energy, can halve or double a heavy mass.", "These masses can depend strongly on the U, and with the same U two codes differed by a quarter in one of our tests. Real carriers in such a crystal may hop as small polarons, which are left out.", "The remaining notes are on the crystal's structure and ground state.", "In our tests on five chlorides and bromides, the gap in r²SCAN with a U was up to 1.5 eV too narrow.", "With spin–orbit coupling a gap in r²SCAN+U+rVV10 is usually too narrow, so it needn't be nearer the real one than the gap without.", "r²SCAN+U+rVV10 can choose the wrong magnetic order, or give one to a crystal that really has none."], "caution": "Some of these results are doubtful; see the notes after them.", "values": {"electron_mass_mₑ": 0.67, "electron_masses_by_direction_mₑ": {"along a": 0.5, "along b": 0.71, "along c": 0.97}, "electron_density_of_states_mass_mₑ": 0.67, "effective_density_of_conduction_states_at_300_K_per_cm3": 1.4e+19, "distance_to_the_next_conduction_band_of_its_spin_eV": 0.4, "hole_mass_mₑ": 4.0, "hole_masses_by_direction_mₑ": {"along b": 1.7, "at 19° from a": 8.0, "at 19° from the normal to the ab plane": 19}, "hole_density_of_states_mass_mₑ": 4.3, "effective_density_of_valence_states_at_300_K_per_cm3": 2.3e+20, "distance_to_the_next_valence_band_of_its_spin_eV": 0.0}, "structure": {"cell": {"a": 13.739, "b": 8.178, "c": 6.585, "beta": 90.9}, "sites": [["Mn", "2a", 0, 0, 0], ["Ga", "4i", 0.1732, 0, 0.6222], ["I", "4i", 0.1833, 0, 0.2381], ["Br", "4i", 0.3305, 0, 0.746], ["Br", "8j", 0.0801, 0.2223, 0.7526]], "relaxed_in": "r²SCAN+U+rVV10 (U = 1.7 eV on Mn)", "starting_structure": "a calculated one from the Open Quantum Materials Database"}, "ground_state": {"method": "r²SCAN+U+rVV10", "program": "dft", "energy_above_hull_meV_per_atom": 15, "magnetic_order": "antiferromagnetic"}, "notes_on_the_results": {"notes": ["The magnetic cell is twice as large as the crystal's primitive cell. That folds the bands, so the next band can be the same one, brought from another wavevector.", "The remaining notes are on the crystal's structure and ground state.", "The crystal's relaxation moved far from the starting structure."], "on_the_method": {"known_error": "We have no test on magnets or on bands as narrow as its holes', whose masses depend strongly on the functional and the U, and whose real carriers often hop as small polarons."}}, "run_times": {"this_property": ["r²SCAN+U+rVV10 single point with band energies, 5 runs (22 atoms, 72 k-points, spin-polarised): from 33 s (bands at 24 k-points) to 2.7 min (bands at 320 k-points) on 16 vCPUs, summing to 8.2 min.", "BoltzTraP2, band interpolation and Boltzmann transport (22 atoms, 18 bands, 428 irreducible k-points): 4 s on 4 vCPUs (AMD EPYC).", "Together these used 2.2 vCPU-hours."]}}